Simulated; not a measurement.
{"series": "Competing phases: rutile TiO₂ with 2 M for Ti and 2 Cl for O in 8 formula units, in the lowest arrangement found, stress-free", "what_changes": "M", "about": "These values are gathered from the members' own records, and the series may have further members that aren't given here. A pair of members is compared in the methods that have both. The methods disagree on it if two put it in opposite orders, each by more than any stated margin, and it's otherwise too close to tell if one is within that margin. Signs are counted likewise. A percentage is null where the mean size is within the margin. Agreement between methods doesn't show that they're right.", "quantities": [{"quantity": "the anatase phase's energy over the rutile one's, in meV per formula unit", "methods_and_checks": ["DFT in VASP at 0 K, in small ordered cells, from structures that the learned potential PET-MAD proposed. Each functional has its own relaxations, but for HSE06, which is on the r²SCAN+rVV10 structures. Of the checks against measurements that bear on such cells, r²SCAN+rVV10 passed none and missed 1, as the members' records say. A doped cell is one arrangement in one shape of cell, either of which can decide the sign of a change. Every method here puts undoped anatase, brookite and α-PbO₂-type TiO₂ below rutile, though all three are measured to lie above it."], "members": [{"member": "Al", "note": "The anatase cell ends in another form in PBEsol than in r²SCAN+rVV10 and the LDA, so their values are for different structures, in which some distances differ by about 0.9 Å or more, even at one volume.", "r²SCAN+rVV10": 22.7, "PBEsol": -18.4, "LDA": 22.1, "HSE06": -76.2}, {"member": "Ga", "note": "From some starts the learned potential relaxed the anatase cell into another structure, which it put about 78 meV per formula unit lower, so that cell is probably only metastable.", "r²SCAN+rVV10": 11.2, "PBEsol": -36.0, "LDA": -15.1, "HSE06": -65.2}, {"member": "In", "note": "As the cell repeats, its added In atoms form endless sheets of sites under 4.7 Å apart. From some starts the learned potential relaxed the anatase cell into another structure, which it put about 20 meV per formula unit lower, so that cell is probably only metastable.", "r²SCAN+rVV10": 64.5, "PBEsol": -2.1, "LDA": 71.6, "HSE06": -64.9}, {"member": "La", "note": "The rutile cell ends in another form in PBEsol than in r²SCAN+rVV10 and the LDA, so their values are for different structures, in which some distances differ by about 1.7 Å or more, even at one volume. From some starts the learned potential relaxed the rutile cell into another structure, which it put about 17 meV per formula unit lower, so that cell is probably only metastable. The rutile cell is partly rebuilt, since in r²SCAN+rVV10, PBEsol and the LDA its framework has 2 bonds that the ideal phase lacks. The functionals end in different forms of the rutile cell, whose framework's bonds number 45 in r²SCAN+rVV10, 43 in PBEsol and 46 in the LDA. From some starts the learned potential relaxed the anatase cell into another structure, which it put about 100 meV per formula unit lower, so that cell is probably only metastable. The anatase cell is partly rebuilt, since its framework has 2 bonds that the ideal phase lacks. HSE06's energy for the rutile cell isn't for the form that r²SCAN+rVV10 kept, but for another of that functional's relaxed forms, which HSE06 puts 21 meV per formula unit lower.", "r²SCAN+rVV10": 24.0, "PBEsol": -11.1, "LDA": 13.5, "HSE06": -1.8}, {"member": "Sc", "note": "As the cell repeats, its added Sc atoms form endless sheets of sites under 4.7 Å apart. The anatase cell ends in a different form in each functional, so their values are for different structures, in which some distances differ by about 1.8 Å or more, even at one volume. The functionals end in different forms of the anatase cell, whose framework's bonds number 42 in r²SCAN+rVV10, 42 in PBEsol and 46 in the LDA.", "r²SCAN+rVV10": 45.7, "PBEsol": -16.8, "LDA": 40.4, "HSE06": -70.8}, {"member": "Y", "note": "As the cell repeats, its added Y atoms form endless sheets of sites under 4.7 Å apart. The functionals end in different forms of the anatase cell, whose framework's bonds number 44 in r²SCAN+rVV10, 44 in PBEsol and 48 in the LDA.", "r²SCAN+rVV10": 22.6, "PBEsol": -7.7, "LDA": 22.0, "HSE06": -40.0}], "agreement": {"margin": 1.5, "all methods": {"on_each_member's_sign": {"agree": 0, "disagree": 6}, "on_each_pair's_order": {"agree": 5, "disagree": 8, "too_close_to_tell": 2}}, "PBEsol against r²SCAN+rVV10": {"on_each_member's_sign": {"agree": 0, "disagree": 6}, "on_each_pair's_order": {"agree": 10, "disagree": 2, "too_close_to_tell": 3}, "mean_difference": -47.1, "mean_absolute_difference_as_percent_of_the_mean_size": 148.3, "mean_absolute_difference_in_changes_between_members_as_percent_of_their_mean_size": 80.0}, "LDA against r²SCAN+rVV10": {"on_each_member's_sign": {"agree": 5, "disagree": 1}, "on_each_pair's_order": {"agree": 12, "disagree": 0, "too_close_to_tell": 3}, "mean_difference": -6.03, "mean_absolute_difference_as_percent_of_the_mean_size": 26.4, "mean_absolute_difference_in_changes_between_members_as_percent_of_their_mean_size": 59.7}, "HSE06 against r²SCAN+rVV10": {"on_each_member's_sign": {"agree": 0, "disagree": 6}, "on_each_pair's_order": {"agree": 5, "disagree": 6, "too_close_to_tell": 4}, "mean_difference": -84.9, "mean_absolute_difference_as_percent_of_the_mean_size": 267.2, "mean_absolute_difference_in_changes_between_members_as_percent_of_their_mean_size": 208.3}}}, {"quantity": "the α-PbO₂-type phase's energy over the rutile one's, in meV per formula unit", "methods_and_checks": ["DFT in VASP at 0 K, in small ordered cells, from structures that the learned potential PET-MAD proposed. Each functional has its own relaxations, but for HSE06, which is on the r²SCAN+rVV10 structures. Of the checks against measurements that bear on such cells, r²SCAN+rVV10 passed none and missed 1, as the members' records say. A doped cell is one arrangement in one shape of cell, either of which can decide the sign of a change. Every method here puts undoped anatase, brookite and α-PbO₂-type TiO₂ below rutile, though all three are measured to lie above it."], "members": [{"member": "Al", "note": "The α-PbO₂-type cell ends in another form in PBEsol than in r²SCAN+rVV10 and the LDA, so their values are for different structures, in which some distances differ by about 1.8 Å or more, even at one volume. The α-PbO₂-type cell is partly rebuilt, since in r²SCAN+rVV10 and the LDA its framework has 2 bonds that the ideal phase lacks. The α-PbO₂-type cell is partly rebuilt, since in PBEsol its framework has 6 bonds that the ideal phase lacks. HSE06's energy for the α-PbO₂-type cell isn't for the form that r²SCAN+rVV10 kept, but for another of that functional's relaxed forms, which HSE06 puts 84 meV per formula unit lower. ", "r²SCAN+rVV10": -1.2, "PBEsol": -5.3, "LDA": -34.5, "HSE06": -41.1}, {"member": "Ga", "note": "The α-PbO₂-type cell is partly rebuilt, since its framework has 1 bond that the ideal phase lacks.", "r²SCAN+rVV10": 16.9, "PBEsol": 17.5, "LDA": 1.7, "HSE06": 37.8}, {"member": "In", "note": "As the cell repeats, its added In atoms form endless sheets of sites under 4.7 Å apart. The α-PbO₂-type cell ends in a different form in each functional, so their values are for different structures, in which some distances differ by about 1.4 Å or more, even at one volume. The α-PbO₂-type cell is partly rebuilt, since in r²SCAN+rVV10 and the LDA its framework has 2 bonds that the ideal phase lacks. The α-PbO₂-type cell is partly rebuilt, since in PBEsol its framework has 4 bonds that the ideal phase lacks. HSE06's energy for the α-PbO₂-type cell isn't for the form that r²SCAN+rVV10 kept, but for another of that functional's relaxed forms, which HSE06 puts 11 meV per formula unit lower. ", "r²SCAN+rVV10": 18.7, "PBEsol": 12.3, "LDA": 20.0, "HSE06": 9.6}, {"member": "La", "note": "The rutile cell ends in another form in PBEsol than in r²SCAN+rVV10 and the LDA, so their values are for different structures, in which some distances differ by about 1.7 Å or more, even at one volume. From some starts the learned potential relaxed the rutile cell into another structure, which it put about 17 meV per formula unit lower, so that cell is probably only metastable. The rutile cell is partly rebuilt, since in r²SCAN+rVV10, PBEsol and the LDA its framework has 2 bonds that the ideal phase lacks. The functionals end in different forms of the rutile cell, whose framework's bonds number 45 in r²SCAN+rVV10, 43 in PBEsol and 46 in the LDA. The α-PbO₂-type cell is partly rebuilt, since its framework has 6 bonds that the ideal phase lacks. HSE06's energy for the rutile cell isn't for the form that r²SCAN+rVV10 kept, but for another of that functional's relaxed forms, which HSE06 puts 21 meV per formula unit lower.", "r²SCAN+rVV10": -129.3, "PBEsol": -119.8, "LDA": -130.5, "HSE06": -104.4}, {"member": "Sc", "note": "As the cell repeats, its added Sc atoms form endless sheets of sites under 4.7 Å apart. The α-PbO₂-type cell is partly rebuilt, since its framework has 2 bonds that the ideal phase lacks.", "r²SCAN+rVV10": -10.0, "PBEsol": -9.4, "LDA": -8.0, "HSE06": -3.7}, {"member": "Y", "note": "As the cell repeats, its added Y atoms form endless sheets of sites under 4.7 Å apart. From some starts the learned potential relaxed the α-PbO₂-type cell into another structure, which it put about 39 meV per formula unit lower, so that cell is probably only metastable. The α-PbO₂-type cell is partly rebuilt, since its framework has 4 bonds that the ideal phase lacks.", "r²SCAN+rVV10": -77.8, "PBEsol": -70.4, "LDA": -61.6, "HSE06": -86.8}], "agreement": {"margin": 1.5, "all methods": {"on_each_member's_sign": {"agree": 5, "disagree": 0, "too_close_to_tell": 1}, "on_each_pair's_order": {"agree": 13, "disagree": 2}}, "PBEsol against r²SCAN+rVV10": {"on_each_member's_sign": {"agree": 5, "disagree": 0, "too_close_to_tell": 1}, "on_each_pair's_order": {"agree": 14, "disagree": 1}, "mean_difference": 1.27, "mean_absolute_difference_as_percent_of_the_mean_size": 11.3, "mean_absolute_difference_in_changes_between_members_as_percent_of_their_mean_size": 11.0}, "LDA against r²SCAN+rVV10": {"on_each_member's_sign": {"agree": 5, "disagree": 0, "too_close_to_tell": 1}, "on_each_pair's_order": {"agree": 14, "disagree": 1}, "mean_difference": -5.03, "mean_absolute_difference_as_percent_of_the_mean_size": 27.3, "mean_absolute_difference_in_changes_between_members_as_percent_of_their_mean_size": 29.2}, "HSE06 against r²SCAN+rVV10": {"on_each_member's_sign": {"agree": 5, "disagree": 0, "too_close_to_tell": 1}, "on_each_pair's_order": {"agree": 13, "disagree": 2}, "mean_difference": -0.983, "mean_absolute_difference_as_percent_of_the_mean_size": 43.4, "mean_absolute_difference_in_changes_between_members_as_percent_of_their_mean_size": 41.6}}}]}